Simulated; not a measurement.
{"material": "A free film of α (corundum, R-3c) Al2O3 with (01-12) faces, 14 layers of cations thick, at its crystal's own lattice, bare", "series": ["A free film of α (corundum, R-3c) Al2O3 with (01-12) faces, at its crystal's own lattice, bare. What changes is the thickness.", "A free film of a compound in the phase α (corundum, R-3c) with (01-12) faces, 14 layers of cations thick, at its crystal's own lattice, bare. What changes is the compound."], "method": "Plane-wave PAW DFT in VASP 6.6.1, with static nuclei and a 600 eV cutoff, on a neutral periodic film of Al28O42 with 14 Å of vacuum and a dipole correction. It was cut from the crystal's r²SCAN+rVV10 structure (indexed on a cell of 4.750, 4.750 and 12.963 Å at 90.0°, 90.0° and 120.0°), with a face of 4.750 × 5.118 Å at 90.0°. Energies are on a 3×3 k-mesh. Levels are on a 4×4 one with Γ, which can miss a band's edge, and so are HSE06's energies, as differences from r²SCAN+rVV10's. One-shot HSE06 is HSE06's energy and levels on r²SCAN+rVV10's orbitals, without self-consistency. There is no vibrational energy, substrate or electrode. The learned potential PET-MAD, with an electrostatic term of ours, relaxed 284 arrangements of a face on 2 cuts of the crystal, with the inside held, and then 27 whole films. It also relaxed 1 start made from the forms that like films take at another thickness or strain, in a smaller cell or in a like compound. With steps from PET-MAD, r²SCAN+rVV10 relaxed 1 structure. No larger cell was searched, and no other phase unless this film or a like one fell into it. Every atom was free, with no symmetry. The other functionals' values are single points on that structure and on its crystal's. By our own marks, a film keeps its phase if at most a twentieth of its middle layers' bonds break, as few are new, and as vectors they lie within 0.35 Å of the crystal's on average. A bond that moves by over 1.2 Å counts as broken.", "known_errors": ["r²SCAN+rVV10's bare surface energies, as means over Wulff shapes, against 17 measured on oxides, nearly all by calorimetry on powders: 28% off on average (our mark is 25%), and 7 are too large in size; the changes between them are 79% off (mark 50%), and 37 of 49 go the right way. This missed our marks. The measurements disagree too: monoclinic ZrO2 has 3.45 J/m² by its heat of solution (Radha et al., 2009), and 1.93 by that of adsorbing water (Drazin and Castro, 2015).", "r²SCAN+rVV10's shifts of the outer atoms, against 18 from diffraction on TiO2, Al2O3, MgO and ZnO: 64% off on average (our mark is 40%), and 12 are too large in size; 16 of 18 have the right sign. This missed our marks.", "The crystals' ionisation energies in HSE06, one-shot or self-consistent, against 9 from photoemission on oxides and GaN: 7% off on average (our mark is 10%), and 3 are too large in size; the changes between them are 71% off (mark 50%), and 24 of 27 go the right way. This missed our marks.", "A search with twice the effort, from another seed, found a lower form, by over 0.02 J/m², in 0 of 40 bare films that keep their phase. The largest gain was 0.00 J/m², or 0% of their mean surface energy.", "The records give the forms so found, but a film with no such start may have missed as much.", "In PBEsol, Quantum ESPRESSO's energies for each area differ from VASP's by 1.1% on average, in 82 of our bare films.", "On average over the 27 of our bare Al2O3 films that had both, one-shot HSE06 differs from self-consistent HSE06 by 0.2% in the energy for each area, +0.06 eV (+0.8%) in the ionisation energy and -0.01 eV (-0.2%) in the gap."], "thickness_at_the_crystal's_density_nm": 2.43, "r²SCAN+rVV10_phase": "Of the 72 bonds that its middle has as cut, it has broken 0, and it has made 0 new. As vectors they lie 0.00 Å from the crystal's. The coordination there is 5.8. So it keeps its phase.", "energies": {"about": "The film's energy over that of its crystal, for the area of its two faces, so it's their mean.", "surface_energy_J_per_m2": {"r²SCAN+rVV10": 2.187, "r²SCAN": 1.952, "PBEsol": 1.834, "LDA": 2.031, "one-shot HSE06": 1.798, "spread_as_percent_of_the_main_value": 18}, "the_compound's_usual_phase": "α (corundum, R-3c)", "the_film's_energy_over_that_phase's_crystal_meV_per_cation": {"r²SCAN+rVV10": 237.0, "r²SCAN": 211.5, "PBEsol": 198.7, "LDA": 220.1, "one-shot HSE06": 194.9}}, "r²SCAN+rVV10_stress": {"about": "The film's stress beyond its crystal's, as the mean of its two faces. It's positive where a face would shrink, and x is along the cell's first axis.", "surface_stress_N_per_m": {"xx": -0.06, "yy": 1.55, "xy": 0.01}}, "levels_eV": {"the_top's_vacuum_over_the_bottom's": {"r²SCAN+rVV10": 0.0, "r²SCAN": 0.0, "PBEsol": 0.0, "LDA": 0.0}, "about_the_edges": "Against the vacuum beside each face. The film's own edges are its last filled and first empty levels, wherever in the film they lie. The crystal's edges are those of the bulk, placed by the mean potential at the middle layers' cations, so they leave out surface states and confinement.", "the_film's_own_edges": {"r²SCAN+rVV10": {"top": {"ionisation_energy": 6.59, "electron_affinity": 1.73}, "bottom": {"ionisation_energy": 6.58, "electron_affinity": 1.73}, "gap": 4.86}, "one-shot HSE06": {"top": {"ionisation_energy": 7.47, "electron_affinity": 1.61}, "bottom": {"ionisation_energy": 7.47, "electron_affinity": 1.6}, "gap": 5.87}}, "the_crystal's_edges": {"r²SCAN+rVV10": {"top": {"ionisation_energy": 7.32, "electron_affinity": 0.13}, "bottom": {"ionisation_energy": 7.32, "electron_affinity": 0.13}, "gap": 7.19}, "one-shot HSE06": {"top": {"ionisation_energy": 8.13, "electron_affinity": -0.01}, "bottom": {"ionisation_energy": 8.13, "electron_affinity": -0.01}, "gap": 8.14}}}, "r²SCAN+rVV10_structure": {"about": "Coordinations are Hoppe's effective ones, with their weighted bond lengths. An anion's charge is Bader's, with its hydrogens'. A face's anions are those down to 1.2 Å under its outer layer of cations.", "space_group_within_0.05_A": "P2/c", "its_cut_leaves_two_like_faces": true, "the_crystal": {"coordination": 5.8, "bond_A": 1.899, "bader_charge_e": 2.52, "anions": ["6 O on 4 cations at 1.91 Å, -1.68 e"]}, "layers_of_cations_from_the_top": {"coordination": [4.8, 5.8, 5.8, 5.8, 5.8, 5.8, 5.8, 5.8, 5.8, 5.8, 5.8, 5.8, 5.8, 4.8], "bond_A": [1.852, 1.911, 1.891, 1.898, 1.9, 1.898, 1.898, 1.898, 1.898, 1.9, 1.898, 1.891, 1.91, 1.852], "bader_charge_e": [2.5, 2.51, 2.52, 2.52, 2.52, 2.52, 2.52, 2.52, 2.52, 2.52, 2.52, 2.52, 2.51, 2.5]}, "spacings_between_them_A": [1.277, 2.116, 1.4, 2.059, 1.415, 2.058, 1.414, 2.058, 1.415, 2.059, 1.4, 2.116, 1.277], "their_changes_from_the_crystal's_percent": [-9.8, 2.8, -1.1, 0.1, 0.0, 0.0, -0.1, 0.0, 0.0, 0.1, -1.1, 2.8, -9.8], "each_face's_anions_and_any_foreign_ones_inside": {"top": ["2 O on 3 cations at 1.84 Å, -1.65 e", "2 O on 4 cations at 1.93 Å, -1.68 e"], "bottom": ["2 O on 3 cations at 1.84 Å, -1.65 e", "2 O on 4 cations at 1.93 Å, -1.68 e"]}, "cell_A": [[4.75, 0.0, 0.0], [0.0, 5.118, 0.0], [0.0, 0.0, 36.9]], "fractional_positions": {"O": "0.6624 0.3836 0.8099; 0.8400 0.8836 0.8099; 0.3054 0.7697 0.7851; 0.1971 0.2697 0.7851; 0.6556 0.1328 0.7521; 0.8469 0.6328 0.7521; 0.3470 0.4724 0.7177; 0.1555 0.9724 0.7177; 0.8070 0.3412 0.6877; 0.6954 0.8412 0.6877; 0.1557 0.7096 0.6595; 0.3468 0.2096 0.6595; 0.8481 0.0418 0.6228; 0.6544 0.5418 0.6228; 0.3076 0.9101 0.5941; 0.1949 0.4101 0.5941; 0.6543 0.2781 0.5652; 0.8482 0.7781 0.5652; 0.3481 0.6115 0.5288; 0.1544 0.1115 0.5288; 0.6949 0.9796 0.5000; 0.8075 0.4796 0.5000; 0.3480 0.3476 0.4712; 0.1544 0.8476 0.4712; 0.6542 0.6810 0.4347; 0.8482 0.1809 0.4347; 0.1949 0.5489 0.4059; 0.3076 0.0489 0.4059; 0.6544 0.4172 0.3771; 0.8481 0.9172 0.3771; 0.1558 0.2495 0.3405; 0.3469 0.7495 0.3405; 0.8071 0.6179 0.3123; 0.6955 0.1180 0.3123; 0.1556 0.9868 0.2823; 0.3472 0.4868 0.2823; 0.6557 0.8263 0.2479; 0.8470 0.3263 0.2479; 0.1972 0.6894 0.2149; 0.3055 0.1894 0.2149; 0.6626 0.5755 0.1901; 0.8401 0.0755 0.1901", "Al": "0.5291 0.0580 0.7990; 0.9733 0.5580 0.7990; 0.4981 0.4883 0.7643; 0.0044 0.9883 0.7643; 0.0019 0.6227 0.7070; 0.5006 0.1227 0.7070; 0.0001 0.0589 0.6691; 0.5023 0.5589 0.6691; 0.0013 0.6924 0.6133; 0.5012 0.1924 0.6133; 0.0011 0.1280 0.5749; 0.5014 0.6280 0.5749; 0.5012 0.2617 0.5192; 0.0012 0.7617 0.5191; 0.5012 0.6975 0.4808; 0.0013 0.1975 0.4808; 0.5013 0.3311 0.4251; 0.0010 0.8311 0.4251; 0.0013 0.2667 0.3867; 0.5012 0.7666 0.3867; 0.0002 0.9003 0.3309; 0.5025 0.4003 0.3309; 0.0021 0.3364 0.2930; 0.5007 0.8364 0.2930; 0.0044 0.9707 0.2356; 0.4983 0.4707 0.2356; 0.5293 0.9010 0.2010; 0.9735 0.4010 0.2010"}}, "run_times": ["a crystal's r²SCAN+rVV10 relaxation in VASP, with steps from PET-MAD (10 atoms): 409 s on 8 vCPUs (AMD EPYC).", "a search of the faces with the learned potential PET-MAD, 3 runs (70 atoms): 111 to 282 s each on 16 vCPUs (AMD EPYC, Intel Xeon).", "a film's r²SCAN+rVV10 relaxation in VASP, with steps from PET-MAD (70 atoms): 622 s on 32 vCPUs (AMD EPYC).", "relaxations with the learned potential PET-MAD, 2 runs (70 atoms): 14 to 27 s each on 8 vCPUs (AMD EPYC).", "a film's single points in VASP, in r²SCAN+rVV10, r²SCAN, PBEsol and the LDA, with Bader's charges by critic2 (70 atoms): 651 s on 32 vCPUs (AMD EPYC).", "a film's one-shot HSE06 single point in VASP, after one in r²SCAN+rVV10 (70 atoms): 1,237 s on 32 vCPUs (AMD EPYC).", "a crystal's single points in VASP, in r²SCAN+rVV10, r²SCAN, PBEsol and the LDA, with Bader's charges by critic2, 2 runs (10 atoms): 185 to 245 s each on 8 vCPUs (AMD EPYC, Intel Xeon).", "a crystal's one-shot HSE06 single point in VASP, after one in r²SCAN+rVV10 (10 atoms): 186 s on 16 vCPUs (AMD EPYC).", "a crystal's one-shot HSE06 single point in VASP, after one in r²SCAN+rVV10 (10 atoms): 212 s on 8 vCPUs (AMD EPYC)."]}